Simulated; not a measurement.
{"formula": "Mn6RuIr", "space_group": "P4/m", "property": "Mössbauer parameters", "of": {"nucleus": "99Ru"}, "method": {"name": "r²SCAN", "program": "dft", "known_error": "In our tests its isomer shifts missed 11 measured ones by 0.06 mm/s on average, of a range of 1.9."}, "notes": ["The parameters are for atoms at rest. Velocities are for the γ ray of 89.4 keV. The coupling is eQVzz, for the excited level's tabulated quadrupole moment Q of +231 mb (Stone, IAEA, INDC(NDS)-0833, 2021).", "The hyperfine field rests on the calculated magnetic order, leaves out its orbital and dipolar parts, which can be as large, and isn't given as a value. In our tests on two oxides, with parallel spins, it was 0.9 and 2.9 times the measured one.", "The isomer shift is against Ru metal, from the density at the nucleus by a straight line that is fitted to the measured shifts of 11 sites. Four of those are complex ions, which we calculated in salts of our own choice. We haven't compared this nucleus's calculated couplings with measured ones.", "Spin–orbit coupling is left out, which can move the gradients at and beside Ir. In our tests it moved some heavy elements' by next to nothing, and Bi's in Bi₂Se₃ by over half.", "The gradients are those of the magnetic state, whose order, uneven filling of the orbitals or slight distortion can give a site a gradient or an asymmetry that the structure's symmetry forbids.", "The remaining notes are on the crystal's structure and ground state.", "A non-collinear magnetic order, of which none was calculated, may be lower.", "r²SCAN can give a metal moments that are too large, or that the real one lacks, and can choose the wrong order.", "r²SCAN's large moments on Mn made several metals' volumes over 5% too large in our tests."], "caution": "The crystal's structure or ground state is in some doubt; see the notes after the results.", "structure": {"cell": {"a": 5.333, "c": 3.888}, "sites": [["Mn", "2e", 0, 0.5, 0], ["Mn", "4k", 0.2318, 0.2676, 0.5], ["Ru", "1a", 0, 0, 0], ["Ir", "1c", 0.5, 0.5, 0]], "relaxed_in": "r²SCAN", "starting_structure": "a calculated one from the Alexandria database"}, "values": {"sites": {"Ru": {"isomer_shift_mm_per_s": -0.12, "quadrupole_coupling_mm_per_s": -0.02, "Vzz_1e21_V_per_m2": -0.24, "asymmetry": 0, "Vzz_axis": "along c", "contact_hyperfine_field_T": null}}}, "ground_state": {"method": "r²SCAN", "program": "dft", "energy_above_hull_meV_per_atom": 5, "magnetic_order": "antiferromagnetic", "kind_of_order_is_decided_in_this_method": false}, "notes_on_the_results": {"notes": ["At Ru the calculation gives a contact hyperfine field of zero.", "By Löwdin's projections, Ru's d orbitals hold 7.68 electrons, and dxy + dx²−y² − (dxz + dyz)/2 − dz² is +0.04, with z along the axis of Vzz. These counts move charge from anions to cations, so they compare only between sites with like neighbours, and to about 0.03 electron. A positive imbalance makes Vzz more positive, but uneven p orbitals, which aren't counted, often outweigh it.", "The remaining notes are on the crystal's structure and ground state.", "The crystal's relaxation began in space group P4/mmm with 8 atoms in the primitive cell, and didn't keep that symmetry.", "The magnetic order is undecided, since the lowest states are too close to rank with confidence."]}, "run_times": {"this_property": ["r²SCAN single point with electric field gradients, 2 runs (8 atoms, spin-polarised): 75 s (1,584 k-points) and 3.0 min (3,388 k-points) on 16 vCPUs (AMD EPYC).", "r²SCAN single point (8 atoms, 784 k-points, spin-polarised): 48 s on 16 vCPUs (AMD EPYC).", "Together these used 80 vCPU-minutes."]}}